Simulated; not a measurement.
{"formula": "TaGe2", "space_group": "P6_422", "property": "plasma frequency and Fermi velocity", "method": {"name": "r²SCAN", "program": "The DFT code and BoltzTraP2 26.3.1", "known_error": "In our tests on 28 metals, its plasma frequencies missed the measured ones by 13% in the median and were mostly too high, most of all in the magnets Fe and FeSn, at 1.7 and 2.6 times the measured."}, "notes": ["BoltzTraP2 interpolated the bands from 126 irreducible k-points. The sums over the Fermi surface are at 300 K, without spin–orbit coupling. The plasma frequency is Drude's, unscreened. All electrons are taken to have one mean free path λ, which isn't calculated. Correlations that make electrons heavier are left out."], "structure": {"cell": {"a": 4.97, "c": 6.744}, "sites": [["Ta", "3c", 0.5, 0, 0], ["Ge", "6i", 0.1636, 0.3272, 0]], "relaxed_in": "r²SCAN", "starting_structure": "a calculated one from the Alexandria database"}, "values": {"plasma_frequency_eV": 3.84, "rms_fermi_velocity_1e5_m_per_s": 4.74, "resistivity_times_mean_free_path_1e-16_ohm_m2": 17.4, "lowest_plasma_frequency_eV": 3.82, "highest_plasma_frequency_eV": 3.88, "resistivity_times_mean_free_path_along_best_axis_1e-16_ohm_m2": 16.4, "resistivity_times_mean_free_path_along_worst_axis_1e-16_ohm_m2": 19.8}, "ground_state": {"method": "r²SCAN", "program": "dft", "energy_above_hull_meV_per_atom": 26, "magnetic_order": "none"}, "notes_on_the_results": {"notes": ["The plasma frequency is 3.82 eV in the ab plane and 3.88 along c, with a root mean square of 3.84.", "The resistivity times λ is 16.4 × 10⁻¹⁶ Ω m² in the ab plane and 19.8 along c, with a harmonic mean of 17.4."]}, "run_times": {"this_property": ["r²SCAN single point with band energies, 2 runs (9 atoms, 384 k-points): 22 s (bands at 56 k-points) and 28 s (bands at 126 k-points) on 4 vCPUs.", "r²SCAN single point with band energies (9 atoms, 384 k-points, bands at 320 k-points): 17 s on 16 vCPUs (AMD EPYC).", "BoltzTraP2, band interpolation and Boltzmann transport, 2 runs (9 atoms, 4 bands): 7 s (56 irreducible k-points) and 7 s (126 irreducible k-points) on 4 vCPUs (AMD EPYC).", "Together these used 8.8 vCPU-minutes."]}}